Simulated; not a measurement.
{"formula": "Cu2SiS3", "space_group": "Fdd2", "property": "orbital make-up of the electronic states", "method": {"name": "r²SCAN, with Löwdin's projections of the states", "program": "our DFT code", "known_error": "In our tests on 61 crystals, our DFT code and VASP agreed within 0.05 eV on a centre and 1 point on a share nine times in ten, but another choice of orbitals often changes a share by 10 to 60% of itself, and typically moves a centre by 0.1 eV, or by 0.3 for an early metal's d and 0.7 for a metal's p."}, "notes": ["Our DFT code projects the states on free atoms' orbitals, made orthogonal by Löwdin's method, and our own script averages over energy, so counts and shares are approximate.", "A shell's centre is the mean energy of the middle 80% of its filled states, over all its element's atoms, and its marks are the means around their 10% and 90% points. Its count includes its share of the bonds, so a formally empty shell has one too.", "Energies are from the valence-band top, and states are counted down to −12 eV, or −17 for Si 3p and S 3p. A shell may have gaps between its marks, so its centre is a mean and needn't be a level. Weight in a distant band can pull a mark far out, and the centre too.", "The shares of the highest filled and the lowest empty state are means over any states that are degenerate with them. Those within 0.3 eV can differ, since a flatter band nearby can outweigh that state.", "The remaining notes are on the crystal's structure and ground state.", "r²SCAN puts Cu's and Ag's filled d levels too high, so such a compound's gap is typically 0.6 to 1.1 eV too narrow, and can close."], "caution": "Some of these results are doubtful; see the notes after them.", "structure": {"cell": {"a": 7.361, "b": 22.199, "c": 10.246}, "sites": [["Cu", "8a", 0, 0, 0], ["Cu", "8a", 0, 0, 0.4956], ["Cu", "16b", 0.0045, 0.1707, 0.4965], ["Si", "16b", 0.0182, 0.3338, 0.4975], ["S", "16b", 0.0034, 0.2429, 0.8784], ["S", "16b", 0.0082, 0.0852, 0.3734], ["S", "16b", 0.0122, 0.4145, 0.368]], "relaxed_in": "r²SCAN", "starting_structure": "a calculated one from the Alexandria database"}, "values": {"filled_shells": {"Cu 3d": {"electrons_per_atom": 9.8, "centre_eV": -2.14, "lower_mark_eV": -4.2, "upper_mark_eV": -1.0}, "Si 3p": {"electrons_per_atom": 2.2, "centre_eV": null, "lower_mark_eV": null, "upper_mark_eV": -2.8}, "S 3p": {"electrons_per_atom": 4.8, "centre_eV": -4.84, "lower_mark_eV": -7.5, "upper_mark_eV": -1.2}}, "shares_within_0.3_eV_of_the_valence_band_top_percent": {"Cu 3d": 51, "S 3p": 42, "Si 3p": 3, "the rest": 4}, "shares_within_0.3_eV_of_the_conduction_band_bottom_percent": {"Si 3p": 23, "S 3p": 22, "Cu 3d": 4, "the rest": 51}, "shares_of_the_highest_filled_state_percent": {"Cu 3d": 48, "S 3p": 46, "Si 3p": 3, "the rest": 3}, "shares_of_the_lowest_empty_state_percent": {"Si 3p": 12, "S 3p": 12, "Cu 3d": 2, "the rest": 74}}, "ground_state": {"method": "r²SCAN", "program": "our DFT code", "energy_above_hull_meV_per_atom": 10, "magnetic_order": "none"}, "notes_on_the_results": {"notes": ["Part of Si 3p lies far down, among the s bands, which pull its lower mark down to −14.9 eV, and can pull its centre too, which comes out at −8.12 eV, so neither is given as a value.", "The rest of the states lies in shells that aren't named, such as most elements' outer s, or in no orbital, as between the atoms. At the conduction-band bottom it is so large that the named shells are a poor description. Most metals' empty p shells aren't projected on, so their neighbours' counts and shares take in part of that weight."]}, "run_times": {"this_property": ["Our DFT code, r²SCAN single point with density of states (24 atoms, 5×5×5 k-mesh, 10×10×10 k-mesh for the density of states): 2.6 min on 16 vCPUs (AMD EPYC)."]}}